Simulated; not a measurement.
{"material": "amorphous SiO₂/largely crystalline HfO₂ with an oxide layer of 75% Li and 25% Al", "family": "dipole layers between amorphous silica and largely crystalline hafnia", "design": {"dopant": "Al", "codopant": "Li", "share": 75}, "added_cations_1e14_per_cm2": {"Al": 1.81, "Li": 5.44}, "method": "Learned potentials made this structure. NEP89 quenched the two films, and PET-MAD relaxed them, and then, with every mass set to 25 u, melted the middle of the stack at 5000 K, held it at 3200 K for 4.5 ps, cooled it to 1400 K in 9 ps and then to 100 K, and relaxed it. r²SCAN at 500 eV (PAW, Γ point, dipole correction) then relaxed it for up to 12 steps, towards 0.12 eV/Å. Atoms tagged 0 stayed where the potentials put them, and those tagged 2 moved as one body. The undoped stacks' and crystalline oxides' values were calculated beforehand in the DFT code, with the same PAW files. A threshold shift is the vacuum step of a blank, which is the same stack with a layer of HfO₂, less this stack's.", "check_against_measurements": "This method missed its check: for six elements, differences between mean shifts were 0.32 V off, where 0.25 was allowed and predicting no change gives 0.44. That supports a large change's direction, and not its size. The other quantities are unchecked. Measured with Al alone, in other stacks: +40 mV for each 10¹⁴/cm² (Suarez-Segovia et al., IEEE Electron Device Letters), and +0.12 V for 0.56 nm of its oxide (Zheng et al., IEEE Transactions on Electron Devices, 2022). No measured shift was compared for Li.", "limits": "There is no silicon channel, gate metal or fixed charge, and the layer was put at the interface by hand. The potentials have no explicit long-range electrostatics. PET-MAD's energies favour large dipoles more than r²SCAN's do, so it probably exaggerates differences between layers. The slab's free faces can set its gap. The melt's height is fixed by an assumed volume for each oxide, which the added thickness mostly repeats.", "note": "This is one small glass. Its step scatters from glass to glass by 0.6 to 1.2 V, depending on the layer, so only the mean of many is a prediction. A state's shares are as the DFT code divides it among the atoms, and another division would give other shares.", "zero_of_the_shifts": "The blank only adds HfO₂ to HfO₂, which should shift nothing, yet its vacuum step lies 0.26 ± 0.05 V from that of the stack with no layer, for an unknown cause. So the zero of these shifts is unsure by about that much, and those from the blank were mostly more negative than the measured ones.", "threshold_shift_of_all_cells_V": {"mean": -0.633, "standard_error": 0.081, "cells": 126, "mean_from_the_stack_with_no_layer": -0.372}, "r2SCAN": {"vacuum_step_hafnia_less_silica_eV": -1.34, "slab_gap_eV": 3.276, "highest_filled_state_shares": {"O": 0.94, "Si": 0.04, "Hf": 0.0, "Li": 0.02, "Al": 0.0}, "lowest_empty_state_shares": {"O": 0.48, "Si": 0.0, "Hf": 0.52, "Li": 0.0, "Al": 0.0}, "threshold_shift_V": -0.3, "largest_force_left_eV_per_angstrom": 0.095, "dopants": {"Al": {"effective_coordination_number": 3.97, "oxygen_bond_angstrom": 1.747, "share_of_its_oxygens_on_Si": 0.57, "share_of_its_oxygens_on_Hf": 0.43}, "Li": {"effective_coordination_number": 2.65, "oxygen_bond_angstrom": 1.937, "share_of_its_oxygens_on_Si": 0.6, "share_of_its_oxygens_on_Hf": 0.53}}, "Si_O_Si_bridges": 42, "oxygens_on_one_Si": 12, "O_O_bonds": 0}, "HSE06_on_that_structure": {"vacuum_step_hafnia_less_silica_eV": -1.443, "slab_gap_eV": 4.348}, "structure_from_the_learned_potentials": {"cell_angstrom": [10.5, 10.5, 28.0], "elements": "O O Si O Si O Si O O O O Si O Si O O Si O O O O O O Si O O O O Si O O O Si Si Si O O Si O O Si O Si O O Si Si O O Si O Si Si O Si Si O O O O O O O O O O O Si O O Si Si O O Hf Hf O O O Hf Hf O O O O Hf Hf O Hf O Hf Hf O O O O O O O Hf Hf O O O O O O O O O Hf Hf O O O Hf Hf O O Hf O Hf O O O O Hf O Hf Hf O Hf Hf O O O O O Hf O Hf O O O O O Li Li Al O Al Li O Li O Li Li O", "tags": "00001100111011010101000000110000100001011011001110101111010001100100101011122122111212212221211121221111211112211212122221222111222112221212122111111111111111", "positions_angstrom": [[2.664, 7.051, 7.674], [5.564, 3.476, 8.146], [6.219, 0.589, 7.176], [2.446, 10.055, 9.086], [3.756, 2.957, 12.072], [7.576, 9.982, 10.297], [6.163, 3.412, 6.645], [1.375, 8.033, 5.641], [5.839, 5.357, 11.963], [6.884, 6.895, 10.185], [5.65, 7.931, 12.187], [8.824, 4.387, 7.463], [4.713, 3.351, 13.28], [5.057, 0.485, 11.422], [7.292, 1.156, 8.288], [1.115, 5.554, 11.037], [5.41, 6.345, 6.152], [4.276, 6.917, 10.129], [6.736, 7.254, 5.842], [0.125, 10.111, 10.464], [0.376, 8.959, 7.893], [8.032, 5.595, 8.143], [9.531, 3.603, 8.703], [0.558, 3.048, 8.725], [3.46, 4.846, 8.724], [6.916, 9.828, 6.441], [3.738, 1.322, 11.947], [5.992, 1.542, 10.58], [0.179, 8.973, 6.294], [4.008, 6.889, 5.458], [3.392, 2.081, 8.746], [5.607, 4.732, 5.828], [1.015, 3.999, 11.467], [7.649, 8.38, 6.633], [3.836, 6.4, 8.601], [9.908, 4.815, 6.323], [5.872, 1.86, 6.178], [6.57, 9.024, 12.967], [5.21, 6.528, 7.75], [1.434, 7.938, 10.125], [8.898, 2.585, 12.022], [7.77, 8.082, 8.243], [5.625, 6.678, 11.164], [9.504, 6.93, 10.042], [9.162, 8.438, 5.995], [3.307, 0.58, 8.123], [8.126, 6.826, 9.192], [8.156, 8.747, 12.898], [10.02, 3.792, 12.036], [0.934, 4.253, 6.217], [2.231, 3.518, 12.416], [4.21, 3.451, 9.009], [7.402, 1.012, 9.932], [3.143, 1.038, 16.625], [0.976, 9.37, 9.363], [4.323, 8.286, 14.772], [0.987, 2.714, 5.595], [4.252, 3.552, 10.636], [1.383, 4.032, 7.746], [1.86, 5.415, 5.584], [4.829, 0.07, 7.872], [1.155, 3.001, 10.191], [8.568, 1.984, 10.556], [2.594, 0.757, 6.668], [7.766, 3.491, 6.664], [7.636, 3.139, 12.788], [0.278, 0.039, 5.788], [2.464, 6.873, 6.054], [6.001, 0.003, 12.707], [0.528, 1.597, 7.977], [0.381, 6.993, 10.96], [1.073, 1.298, 6.447], [4.648, 0.124, 18.944], [10.421, 6.862, 18.884], [0.414, 5.036, 17.941], [2.291, 8.698, 22.122], [0.821, 8.701, 20.728], [0.608, 10.162, 14.14], [8.791, 8.709, 20.521], [2.293, 1.696, 22.121], [9.611, 0.938, 14.859], [2.246, 3.548, 18.283], [3.219, 9.258, 14.124], [1.145, 10.449, 22.542], [2.177, 9.364, 17.96], [2.292, 5.194, 22.119], [10.209, 3.447, 21.006], [2.106, 6.153, 17.676], [7.546, 5.2, 22.106], [3.59, 6.947, 22.492], [4.955, 6.948, 21.016], [9.615, 1.696, 17.862], [3.589, 10.447, 22.497], [0.228, 4.933, 15.976], [8.755, 8.528, 17.579], [6.268, 8.983, 17.712], [8.792, 1.698, 20.524], [10.02, 10.33, 18.885], [0.824, 5.197, 20.723], [4.953, 10.448, 21.018], [3.676, 5.11, 18.307], [9.04, 2.61, 15.962], [7.817, 0.935, 17.948], [8.711, 5.094, 17.565], [3.538, 8.702, 20.536], [9.626, 1.42, 12.91], [5.975, 8.718, 14.567], [4.819, 3.359, 18.849], [4.292, 6.69, 14.595], [6.067, 8.699, 20.722], [4.956, 3.447, 21.015], [9.891, 8.391, 14.145], [10.182, 3.324, 18.856], [6.069, 1.696, 20.729], [8.807, 6.942, 15.12], [10.21, 6.948, 21.004], [4.153, 8.791, 18.306], [8.842, 6.952, 22.474], [6.399, 10.446, 22.54], [7.544, 8.7, 22.107], [8.795, 5.2, 20.521], [2.138, 10.005, 15.782], [1.145, 3.448, 22.542], [8.84, 10.451, 22.484], [3.541, 1.695, 20.535], [0.35, 0.754, 16.502], [7.365, 8.155, 16.138], [3.93, 8.649, 16.324], [7.547, 1.697, 22.112], [10.207, 10.451, 21.009], [3.589, 3.444, 22.491], [7.769, 9.705, 18.801], [0.337, 8.57, 17.955], [6.069, 5.2, 20.721], [6.4, 3.452, 22.537], [1.148, 6.946, 22.537], [4.664, 6.914, 18.907], [8.84, 3.45, 22.477], [8.713, 4.855, 15.71], [3.541, 5.194, 20.535], [3.5, 1.926, 18.372], [0.823, 1.699, 20.727], [6.401, 6.95, 22.535], [8.611, 9.776, 15.181], [0.102, 7.571, 12.448], [4.209, 4.799, 16.459], [6.158, 9.026, 9.646], [9.003, 9.444, 11.181], [6.256, 4.106, 13.101], [6.731, 4.728, 14.703], [5.399, 5.588, 15.5], [7.624, 5.221, 19.014], [4.662, 9.749, 10.537], [0.675, 0.405, 12.108], [0.654, 8.385, 15.976], [3.302, 8.624, 10.582], [2.522, 5.702, 15.732], [6.467, 6.516, 16.524]]}, "structure_after_r2SCAN": {"cell_angstrom": [10.5, 10.5, 28.0], "elements": "O O Si O Si O Si O O O O Si O Si O O Si O O O O O O Si O O O O Si O O O Si Si Si O O Si O O Si O Si O O Si Si O O Si O Si Si O Si Si O O O O O O O O O O O Si O O Si Si O O Hf Hf O O O Hf Hf O O O O Hf Hf O Hf O Hf Hf O O O O O O O Hf Hf O O O O O O O O O Hf Hf O O O Hf Hf O O Hf O Hf O O O O Hf O Hf Hf O Hf Hf O O O O O Hf O Hf O O O O O Li Li Al O Al Li O Li O Li Li O", "tags": "00001100111011010101000000110000100001011011001110101111010001100100101011122122111212212221211121221111211112211212122221222111222112221212122111111111111111", "positions_angstrom": [[2.664, 7.051, 7.674], [5.564, 3.476, 8.146], [6.219, 0.589, 7.176], [2.446, 10.055, 9.086], [3.712, 2.89, 12.03], [7.568, 9.986, 10.294], [6.163, 3.412, 6.645], [1.375, 8.033, 5.641], [5.875, 5.28, 11.886], [6.861, 6.931, 10.192], [5.446, 7.839, 12.176], [8.824, 4.387, 7.463], [4.687, 3.238, 13.235], [5.017, 0.435, 11.383], [7.292, 1.156, 8.288], [1.084, 5.525, 11.034], [5.41, 6.345, 6.152], [4.244, 6.872, 10.128], [6.736, 7.254, 5.842], [0.089, 10.066, 10.458], [0.376, 8.959, 7.893], [8.032, 5.595, 8.143], [9.531, 3.603, 8.703], [0.558, 3.048, 8.725], [3.46, 4.846, 8.724], [6.916, 9.828, 6.441], [3.674, 1.266, 11.857], [5.974, 1.517, 10.602], [0.179, 8.973, 6.294], [4.008, 6.889, 5.458], [3.392, 2.081, 8.746], [5.607, 4.732, 5.828], [1.005, 3.97, 11.466], [7.649, 8.38, 6.633], [3.836, 6.4, 8.601], [9.908, 4.815, 6.323], [5.872, 1.86, 6.178], [6.357, 8.916, 12.98], [5.21, 6.528, 7.75], [1.422, 7.921, 10.142], [8.885, 2.558, 12.035], [7.77, 8.082, 8.243], [5.585, 6.618, 11.133], [9.491, 6.912, 10.008], [9.162, 8.438, 5.995], [3.307, 0.58, 8.123], [8.101, 6.821, 9.187], [7.928, 8.58, 12.852], [10.032, 3.732, 12.064], [0.934, 4.253, 6.217], [2.222, 3.499, 12.412], [4.21, 3.451, 9.009], [7.387, 1.01, 9.931], [2.807, 0.846, 16.499], [0.98, 9.359, 9.364], [4.028, 8.095, 14.667], [0.987, 2.714, 5.595], [4.237, 3.536, 10.633], [1.383, 4.032, 7.746], [1.86, 5.415, 5.584], [4.829, 0.07, 7.872], [1.154, 2.985, 10.188], [8.512, 2.029, 10.556], [2.594, 0.757, 6.668], [7.766, 3.491, 6.664], [7.681, 3.172, 12.874], [0.278, 0.039, 5.788], [2.464, 6.873, 6.054], [5.872, -0.076, 12.717], [0.528, 1.597, 7.977], [0.35, 6.964, 10.943], [1.073, 1.298, 6.447], [4.266, -0.07, 18.838], [10.092, 6.664, 18.772], [0.111, 4.82, 17.823], [1.885, 8.5, 22.01], [0.414, 8.503, 20.616], [0.336, 9.977, 14.09], [8.385, 8.511, 20.409], [1.886, 1.498, 22.009], [9.33, 0.742, 14.797], [1.876, 3.359, 18.169], [2.942, 9.075, 14.0], [0.739, 10.251, 22.43], [1.835, 9.173, 17.862], [1.886, 4.996, 22.007], [9.802, 3.249, 20.894], [1.783, 5.947, 17.545], [7.139, 5.001, 21.994], [3.184, 6.748, 22.38], [4.548, 6.75, 20.904], [9.237, 1.503, 17.775], [3.182, 10.249, 22.385], [0.008, 4.688, 15.837], [8.395, 8.33, 17.53], [5.902, 8.808, 17.607], [8.385, 1.5, 20.412], [9.647, 10.152, 18.791], [0.417, 4.998, 20.611], [4.546, 10.25, 20.906], [3.342, 4.919, 18.18], [8.735, 2.405, 15.892], [7.434, 0.743, 17.833], [8.44, 4.915, 17.382], [3.131, 8.504, 20.424], [9.528, 1.322, 12.875], [5.686, 8.575, 14.534], [4.443, 3.151, 18.736], [4.035, 6.504, 14.452], [5.661, 8.501, 20.61], [4.55, 3.249, 20.903], [9.61, 8.192, 14.112], [9.798, 3.134, 18.754], [5.663, 1.498, 20.617], [8.498, 6.732, 15.038], [9.804, 6.75, 20.892], [3.806, 8.588, 18.188], [8.436, 6.753, 22.362], [5.993, 10.248, 22.428], [7.138, 8.501, 21.995], [8.389, 5.002, 20.409], [1.826, 9.792, 15.695], [0.738, 3.25, 22.43], [8.434, 10.253, 22.372], [3.135, 1.497, 20.423], [0.015, 0.554, 16.453], [7.052, 7.918, 16.072], [3.565, 8.422, 16.211], [7.14, 1.499, 22.0], [9.8, 10.253, 20.897], [3.183, 3.246, 22.379], [7.368, 9.534, 18.701], [-0.019, 8.392, 17.889], [5.663, 5.001, 20.609], [5.994, 3.254, 22.425], [0.741, 6.747, 22.425], [4.291, 6.713, 18.803], [8.434, 3.252, 22.365], [8.497, 4.597, 15.542], [3.135, 4.996, 20.423], [3.131, 1.723, 18.255], [0.417, 1.501, 20.615], [5.995, 6.752, 22.423], [8.317, 9.59, 15.117], [-0.037, 7.49, 12.421], [3.869, 4.586, 16.327], [6.188, 8.987, 9.627], [8.954, 9.333, 11.141], [6.198, 4.033, 13.046], [6.504, 4.622, 14.686], [5.084, 5.401, 15.416], [7.316, 5.051, 18.823], [4.671, 9.702, 10.478], [0.536, 0.229, 12.169], [0.314, 8.192, 15.918], [3.303, 8.574, 10.669], [2.144, 5.348, 15.605], [6.041, 6.373, 16.504]]}, "run_times": ["melt and quench of 2 cells with the learned potential PET-MAD, 64 runs (158 atoms): 1,994 to 8,509 s each on 4 vCPUs (AMD EPYC, Intel Xeon).", "r²SCAN relaxation, 126 runs (158 atoms): 89 to 1,089 s each on 16 vCPUs (AMD EPYC, Intel Xeon).", "HSE06 single point, 4 runs (158 atoms): 384 to 628 s each on 16 vCPUs (AMD EPYC, Intel Xeon)."]}